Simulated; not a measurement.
{"formula": "La2Mg4IrPt", "space_group": "Amm2", "property": "Bader charges", "method": {"name": "r²SCAN, with Bader's analysis of the density", "program": "our DFT code", "known_error": "In our tests on over 100 crystals, our DFT code's and VASP's mean charges of an element differed by 0.01 e in the median, and by about 0.3 e at most, in perchlorates, where our DFT code's match a calculation with all the electrons."}, "notes": ["A Bader charge is not an oxidation state: in a salt it's usually smaller, and in an alloy it also counts how the atoms share the space.", "Our own script averages the atoms' charges, and gives any maximum of the density on a bond between two like atoms of a non-metal or metalloid to those atoms.", "Electrons between the atoms, as in an electride, count as an atom's unless the density has a maximum there.", "The values leave out spin–orbit coupling."], "values": {"mean_charges_e": {"La": 1.23, "Mg": 1.06, "Ir": -3.53, "Pt": -3.17}, "mean_basin_volumes_Å3": {"La": 25.8, "Mg": 11.9, "Ir": 44.4, "Pt": 42.2}}, "structure": {"cell": {"a": 8.397, "b": 4.238, "c": 10.427}, "sites": [["La", "2a", 0, 0, 0], ["La", "2b", 0.5, 0, 0.1245], ["Mg", "4c", 0.1916, 0, 0.7207], ["Mg", "4c", 0.3028, 0, 0.4055], ["Ir", "2a", 0, 0, 0.2897], ["Pt", "2b", 0.5, 0, 0.8368]], "relaxed_in": "r²SCAN", "starting_structure": "a calculated one from the Open Quantum Materials Database"}, "ground_state": {"method": "r²SCAN", "program": "our DFT code", "energy_above_hull_meV_per_atom": 1, "magnetic_order": "none"}, "run_times": {"this_property": ["Our DFT code, r²SCAN single point with Bader charges (8 atoms, 480 k-points): 42 s on 4 vCPUs (AMD EPYC)."]}}